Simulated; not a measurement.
{"formula": "Sc4IrAl12", "space_group": "Im-3m", "property": "Mössbauer parameters", "of": {"nucleus": "193Ir"}, "method": {"name": "r²SCAN", "program": "dft", "known_error": "In our tests its isomer shifts missed 7 measured ones by 0.12 mm/s on average, of a range of 2.5, but none was in an alloy."}, "notes": ["The parameters are for atoms at rest. They are calculated with harder PAW data than usual. Velocities are for the γ ray of 73 keV.", "The isomer shift is against Ir metal, from the density at the nucleus by a straight line that is fitted to the measured shifts of 7 sites. So few sites make the known error itself unsure, and five of them are complex ions, which we calculated in salts of our own choice.", "The values leave out spin–orbit coupling."], "values": {"sites": {"Ir": {"isomer_shift_mm_per_s": 0.58, "quadrupole_splitting_mm_per_s": 0}}}, "structure": {"cell": {"a": 8.369}, "sites": [["Sc", "8c", 0.25, 0.25, 0.25], ["Ir", "2a", 0, 0, 0], ["Al", "12d", 0.25, 0, 0.5], ["Al", "12e", 0.2883, 0, 0]], "relaxed_in": "r²SCAN", "starting_structure": "a calculated one from the Alexandria database"}, "ground_state": {"method": "r²SCAN", "program": "dft", "energy_above_hull_meV_per_atom": 58, "magnetic_order": "none"}, "notes_on_the_results": {"notes": ["By Löwdin's projections, Ir's d orbitals hold 8.30 electrons. These counts move charge from anions to cations, so they compare only between sites with like neighbours, and to about 0.03 electron."]}, "run_times": {"this_property": ["r²SCAN single point with electric field gradients (17 atoms, 9×9×9 k-mesh, 800 eV cutoff): 17 s on 16 vCPUs (AMD EPYC).", "r²SCAN single point with electric field gradients (17 atoms, 7×7×7 k-mesh, 800 eV cutoff): 31 s on 4 vCPUs (AMD EPYC).", "r²SCAN single point (17 atoms, 7×7×7 k-mesh): 12 s on 4 vCPUs (AMD EPYC).", "Together these used 7.4 vCPU-minutes."]}}